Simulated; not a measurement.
{"material": "amorphous In₆₈Mg₁₈Al₁₄ oxide", "family": "amorphous oxide semiconductors", "design": {"base": "In", "second": "Al", "second_percent": 14, "third": "Mg", "third_percent": 18, "fourth": null, "fourth_percent": 0}, "nominal_atomic_percent": {"Al": 5.81, "In": 28.22, "Mg": 7.47, "O": 58.51}, "method": "One cell of this glass, which learned potentials quenched from the melt and DFT then relaxed. One cell's values scatter about the glass's. Springs kept the hot anions from pairing. So fast a quench leaves more disorder than a real glass has, and the composition may really crystallise or unmix. VASP then calculated the cells in r²SCAN+rVV10 at one k-point, without spin. A cell counts as relaxed if no force is over 0.15 eV/Å. A learned potential proposes how the ions follow a strain or a field, and directions in which it slides are pinned. That can leave one cell's modulus a fifth too high. The moduli are Voigt's averages, an upper bound. Neighbours are counted within 1.32 times the cation's usual distance to its three nearest anions, and their means are over the cations. The mean bond length averages each kind of bond's median. The formation energy is from the elements' crystals and molecules, whose runs had their own cutoff and k-meshes, with no correction. The electrons' responses are plain r²SCAN's. The spectrum is of independent electrons on a finer mesh, with the empty bands raised by HSE06's shift. Tauc's line is fitted where α is 30,000 to 200,000 per cm, and no gap is given where it ends well below the cells' lowest transitions. The index is at 633 nm, from ε∞ in a finite field, with that spectrum's dispersion.", "check_against_measurements": {"summary": "Against measurements on dense films and bulk glasses of oxides and oxynitrides, this method's mean error, and its root-mean-square error in a change, were: density 1% low and 5% (45 cases); Young's modulus 18% low and 21% (29 cases); index 1% high and 3% (34 cases); dielectric constant κ 3% low and 37% (76 cases); Tauc gap 13% low and 23% (31 cases, and 1 with no value). Over amorphous materials of all sorts, they were 1% high and 2% for 50 bond lengths, and 1% high and 13% for 53 coordination numbers. No formation energy or thermal conductivity was compared.", "properties": {"density": {"bar": "met", "least_change_taken_as_resolved": "12%"}, "Young's modulus": {"bar": "missed, with an error in a change of 21% (23% among films), against a bar of 11% and 64% for predicting no change", "least_change_taken_as_resolved": "26%"}, "refractive index": {"bar": "missed, with an error in a change of 4.1% among films, against a bar of 3.5% and 19% for predicting no change", "least_change_taken_as_resolved": "7%"}, "dielectric constant κ": {"bar": "missed, with an error in a change of 37% (45% among films), against a bar of 15% and 90% for predicting no change", "least_change_taken_as_resolved": "57%"}, "mean bond length": {"bar": "missed, with an error in a change of 2.7% among films, against a bar of 2% and 22% for predicting no change", "least_change_taken_as_resolved": "4%"}, "mean coordination number": {"bar": "missed, with an error in a change of 13% (15% among films), against a bar of 10% and 69% for predicting no change", "least_change_taken_as_resolved": "17%"}}}, "atoms_in_the_cell": {"Al": 6, "In": 28, "Mg": 8, "O": 59}, "density_g_per_cm3": 5.778, "youngs_modulus_gpa": 104.704, "mean_coordination": 5.071, "mean_bond_length_angstrom": 2.079, "formation_energy_ev_per_atom": -2.161, "static_dielectric_constant": 13.917, "refractive_index": 2.002, "bulk_modulus_gpa": 113.235, "shear_modulus_gpa": 38.898, "electronic_dielectric_constant": 3.8, "hse06_gap_between_levels_at_gamma_ev": 2.406, "failures": [], "structure_from_the_learned_potential": {"cubic_cell_side_angstrom": 10.917, "positions_angstrom": {"Al": [[5.327, 2.166, 1.901], [2.924, 5.071, 10.626], [10.837, 6.671, 0.429], [3.206, 9.152, 9.262], [5.932, 2.711, 7.157], [5.522, 0.154, 8.931]], "In": [[0.291, 1.671, 5.252], [8.294, 5.991, 2.981], [0.137, 7.922, 3.586], [2.522, 10.119, 4.021], [9.87, 0.563, 2.516], [3.325, 3.042, 4.533], [8.224, 0.307, 7.262], [6.59, 4.502, 10.523], [8.138, 1.596, 10.89], [5.411, 0.356, 4.621], [1.147, 9.882, 0.842], [0.552, 1.457, 8.928], [2.044, 1.991, 1.349], [0.933, 6.979, 8.787], [0.273, 9.351, 6.861], [6.077, 8.172, 10.365], [4.68, 5.898, 8.195], [1.652, 4.117, 7.485], [8.053, 2.928, 3.543], [0.455, 4.556, 2.765], [8.446, 6.96, 8.385], [3.223, 7.523, 1.465], [3.108, 0.725, 6.94], [5.229, 5.357, 2.72], [8.643, 8.699, 1.483], [8.207, 8.683, 4.984], [2.759, 6.589, 5.324], [10.321, 5.421, 5.657]], "Mg": [[10.068, 4.225, 10.271], [3.886, 2.581, 9.763], [5.507, 8.526, 3.248], [5.489, 8.748, 6.57], [8.958, 3.46, 7.835], [6.984, 5.577, 6.075], [4.559, 10.33, 0.977], [9.485, 9.617, 9.847]], "O": [[5.969, 10.44, 10.483], [1.62, 2.973, 3.168], [9.4, 1.475, 4.357], [6.447, 1.527, 3.18], [7.656, 2.268, 6.871], [5.829, 4.437, 7.144], [2.344, 3.417, 10.825], [2.308, 1.204, 4.966], [1.118, 6.063, 4.021], [4.353, 10.301, 3.012], [6.893, 4.809, 4.18], [10.806, 3.383, 8.702], [1.337, 8.762, 5.171], [8.745, 5.235, 7.056], [3.92, 10.11, 5.775], [5.47, 1.901, 8.676], [4.447, 7.927, 9.117], [3.808, 10.695, 8.69], [4.591, 4.468, 9.852], [8.099, 8.318, 10.384], [10.108, 6.155, 9.735], [6.329, 9.479, 4.841], [9.975, 8.418, 8.248], [6.642, 6.278, 9.313], [9.118, 2.377, 1.72], [10.903, 4.888, 0.887], [3.002, 9.391, 0.09], [1.739, 8.846, 8.393], [4.515, 3.388, 2.892], [10.692, 8.563, 0.142], [0.939, 0.823, 10.813], [4.343, 7.103, 6.512], [1.812, 8.64, 2.498], [9.303, 0.596, 9.061], [4.833, 1.966, 5.896], [1.106, 0.324, 2.522], [6.915, 5.426, 1.458], [1.718, 6.665, 0.029], [6.395, 2.609, 0.607], [8.309, 3.475, 9.778], [8.93, 10.692, 0.755], [4.18, 6.996, 3.581], [3.782, 5.59, 1.186], [5.167, 8.365, 1.293], [6.42, 10.29, 7.64], [9.454, 7.057, 4.712], [0.142, 3.497, 6.096], [7.379, 7.888, 2.992], [9.551, 4.452, 3.789], [2.541, 5.484, 8.843], [2.995, 4.512, 5.857], [2.529, 2.298, 8.212], [9.364, 10.089, 6.022], [9.9, 6.97, 1.951], [7.221, 7.525, 6.618], [9.649, 9.501, 3.221], [0.957, 6.224, 6.817], [0.786, 0.487, 7.053], [4.031, 1.351, 0.989]]}}, "structure_relaxed_by_dft": {"cubic_cell_side_angstrom": 10.908, "positions_angstrom": {"Al": [[5.308, 2.167, 1.911], [2.916, 5.065, 10.622], [10.815, 6.645, 0.43], [3.202, 9.145, 9.264], [5.909, 2.711, 7.142], [5.525, 0.156, 8.924]], "In": [[0.262, 1.623, 5.277], [8.293, 5.979, 2.977], [0.155, 7.906, 3.586], [2.525, 10.119, 4.01], [9.855, 0.566, 2.52], [3.273, 3.06, 4.546], [8.217, 0.297, 7.233], [6.57, 4.501, 10.524], [8.095, 1.574, 10.885], [5.413, 0.372, 4.626], [1.129, 9.868, 0.843], [0.543, 1.476, 8.919], [2.028, 1.986, 1.333], [0.927, 6.978, 8.788], [0.282, 9.324, 6.854], [6.081, 8.153, 10.367], [4.671, 5.9, 8.19], [1.682, 4.129, 7.467], [8.031, 2.922, 3.54], [0.448, 4.54, 2.766], [8.445, 6.945, 8.38], [3.227, 7.521, 1.461], [3.103, 0.715, 6.935], [5.218, 5.35, 2.748], [8.636, 8.694, 1.484], [8.221, 8.672, 4.973], [2.764, 6.615, 5.325], [10.325, 5.393, 5.652]], "Mg": [[10.067, 4.205, 10.232], [3.876, 2.574, 9.76], [5.509, 8.535, 3.245], [5.496, 8.75, 6.541], [8.849, 3.457, 7.865], [6.983, 5.576, 6.073], [4.554, 10.333, 0.976], [9.474, 9.614, 9.832]], "O": [[5.988, 10.452, 10.481], [1.643, 2.977, 3.133], [9.367, 1.473, 4.368], [6.443, 1.516, 3.17], [7.628, 2.254, 6.838], [5.854, 4.439, 7.167], [2.305, 3.413, 10.791], [2.287, 1.191, 4.964], [1.147, 6.054, 4.001], [4.355, 10.319, 3.002], [6.882, 4.814, 4.186], [10.757, 3.382, 8.608], [1.361, 8.746, 5.169], [8.745, 5.214, 7.04], [3.932, 10.1, 5.766], [5.47, 1.9, 8.668], [4.42, 7.895, 9.169], [3.815, 10.68, 8.689], [4.574, 4.46, 9.842], [8.1, 8.301, 10.375], [10.095, 6.134, 9.717], [6.352, 9.494, 4.831], [9.963, 8.413, 8.241], [6.639, 6.27, 9.307], [9.091, 2.364, 1.722], [10.839, 4.865, 0.893], [2.994, 9.393, 0.099], [1.74, 8.84, 8.389], [4.507, 3.377, 2.918], [10.685, 8.537, 0.122], [0.922, 0.817, 10.793], [4.34, 7.127, 6.53], [1.818, 8.639, 2.497], [9.271, 0.603, 9.048], [4.806, 1.977, 5.896], [1.097, 0.327, 2.52], [6.905, 5.417, 1.469], [1.708, 6.629, 0.063], [6.373, 2.613, 0.616], [8.288, 3.461, 9.789], [8.928, 10.675, 0.747], [4.182, 7.012, 3.59], [3.796, 5.581, 1.187], [5.168, 8.375, 1.298], [6.414, 10.279, 7.63], [9.469, 7.043, 4.714], [0.33, 3.521, 5.948], [7.378, 7.879, 2.996], [9.536, 4.435, 3.792], [2.529, 5.495, 8.845], [3.077, 4.556, 5.878], [2.528, 2.295, 8.205], [9.382, 10.084, 6.004], [9.894, 6.969, 1.951], [7.224, 7.523, 6.61], [9.657, 9.492, 3.219], [0.954, 6.241, 6.808], [0.784, 0.47, 7.069], [4.019, 1.365, 0.967]]}}, "run_times": ["melt and quench on the learned potential PET-MAD-S 1.6 (with VASP's single points, to correct its pressure), 6 runs (99 to 101 atoms): 1,994 to 6,646 s each on 16 vCPUs (AMD EPYC, Intel Xeon).", "r²SCAN+rVV10 relaxation in VASP, 6 runs (99 to 101 atoms): 646 to 3,890 s each on 16 vCPUs (AMD EPYC, Intel Xeon).", "r²SCAN response to a field in VASP, 4 runs (99 to 101 atoms): 942 to 2,333 s each on 16 vCPUs (AMD EPYC, Intel Xeon).", "r²SCAN+rVV10 force constants in VASP, 4 runs (99 to 101 atoms): 694 to 1,559 s each on 16 vCPUs (AMD EPYC, Intel Xeon).", "r²SCAN+rVV10 elastic constants in VASP, 6 runs (99 to 101 atoms): 980 to 1,967 s each on 16 vCPUs (AMD EPYC, Intel Xeon).", "HSE06 levels in VASP, 4 runs (99 to 101 atoms): 222 to 544 s each on 16 vCPUs (AMD EPYC, Intel Xeon).", "r²SCAN optical spectrum in VASP, 4 runs (99 to 101 atoms): 1,115 to 1,982 s each on 16 vCPUs (AMD EPYC, Intel Xeon)."]}